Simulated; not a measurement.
{"formula": "Sc4GaSnO", "space_group": "Cmcm", "property": "Mössbauer parameters", "of": {"nucleus": "119Sn"}, "method": {"name": "r²SCAN", "program": "dft", "known_error": "In our tests its isomer shifts missed 27 measured ones by 0.12 mm/s on average, and its splittings were typically a quarter off, and too large for tin(II)."}, "notes": ["The parameters are for atoms at rest. Velocities are for the γ ray of 23.87 keV. The splitting has the sign of eQVzz, for the excited level's tabulated quadrupole moment Q of −132 mb (Stone, IAEA, INDC(NDS)-0833, 2021).", "The hyperfine field rests on the calculated magnetic order, leaves out its orbital and dipolar parts, and isn't given as a value. At Sb in Pd₂MnSb it was 15% too large (Phys. Rev. C 13, OSTI 7362589).", "The isomer shift is against CaSnO₃ or SnO₂, from the density at the nucleus by a straight line that is fitted to the measured shifts of 27 sites. How well it ranks similar crystals hasn't been tested.", "Spin–orbit coupling is left out, which can move the gradients at and beside Sn. In our tests it moved some heavy elements' by next to nothing, and Bi's in Bi₂Se₃ by over half.", "The gradients are those of the magnetic state, whose order, uneven filling of the orbitals or slight distortion can give a site a gradient or an asymmetry that the structure's symmetry forbids."], "caution": "The crystal's structure or ground state is in some doubt; see the notes after the results.", "values": {"sites": {"Sn": {"isomer_shift_mm_per_s": 1.75, "quadrupole_splitting_mm_per_s": 0.29, "Vzz_1e21_V_per_m2": -3.53, "asymmetry": 0.05, "Vzz_axis": "along b (towards a neighbouring Sc)", "contact_hyperfine_field_T": null}}}, "structure": {"cell": {"a": 5.994, "b": 15.123, "c": 6.002}, "sites": [["Sc", "4c", 0, 0.0762, 0.25], ["Sc", "4c", 0, 0.4115, 0.25], ["Sc", "8d", 0.25, 0.25, 0], ["Ga", "4c", 0, 0.8859, 0.25], ["Sn", "4c", 0, 0.6062, 0.25], ["O", "4c", 0, 0.2516, 0.25]], "relaxed_in": "r²SCAN", "starting_structure": "a calculated one from the Alexandria database"}, "ground_state": {"method": "r²SCAN", "program": "dft", "energy_above_hull_meV_per_atom": 65, "magnetic_order": "ferromagnetic"}, "notes_on_the_results": {"notes": ["At Sn the calculation gives a contact hyperfine field of −11.3 T, counted as positive along the crystal's net spin moment.", "By Löwdin's projections, Sn's valence shell holds 1.42 s and 3.50 p electrons, of which the p orbital along the axis of Vzz holds 1.20 electrons, and the two across it 1.15 each on average. These counts move charge from anions to cations, so they compare only between sites with like neighbours, and to about 0.03 electron. In our tests an imbalance of under 0.2 electron followed the gradient poorly. In a few test crystals an s electron was worth about +3.6 mm/s of shift, and a p electron −0.4.", "The remaining notes are on the crystal's structure and ground state.", "DFT often gives a metal weak moments that the real one lacks, so this one's may not be real."]}, "run_times": {"this_property": ["r²SCAN single point with electric field gradients, 2 runs (14 atoms, spin-polarised): 63 s (320 k-points) and 76 s (864 k-points) on 16 vCPUs (Intel Xeon).", "r²SCAN single point (14 atoms, 320 k-points, spin-polarised): 49 s on 16 vCPUs (Intel Xeon).", "Together these used 50 vCPU-minutes."]}}